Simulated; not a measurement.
{"subject": "Diffusion of one Ag adatom at a B step (with a triangular microfacet) of Ag(111)", "series": ["Adatoms at a B step (with a triangular microfacet) of Ag(111), in which the adatom changes", "Ag adatoms at a B step (with a triangular microfacet) of metals' close-packed faces, in which the substrate's metal changes", "Metals' own adatoms at a B step (with a triangular microfacet) of metals' close-packed faces, in which the metal changes"], "substrate": "The cell has Ag₉₆ and one adatom, in 11.53 × 13.52 Å at 90°, and is 25.5 Å high. It was cut from the fcc crystal (a = 4.077 Å in r²SCAN+rVV10), with close-packed rows along x, and its lowest 48 atoms are held. The slab is the vicinal (3 3 2) face, whose straight steps have no kinks and lie only five or six rows apart. The clean slab was relaxed in each semilocal method, also from one random shake, which found nothing lower by over 0.02 eV. No other reconstruction was tried, whatever the real face does.", "method": {"r²SCAN+rVV10": "Plane-wave PAW in the DFT code, with a cutoff of 450 eV (the middle of a smooth one), 3 × 3 k-points centred on Γ, Gaussian smearing of 0.15 eV extrapolated to zero, and a dipole correction. Sites and saddles were run without spin, unless a test of each found a lower magnetic state. Each site and saddle is converged to 0.03 eV/Å on DFT's own forces, and each saddle's DFT curvature along its path is negative or nearly zero, unless a doubt says otherwise. Forces had an SCF tolerance of 1e-6 eV an atom, which is looser than the default. Each energy had the default, and the program's search for lower electronic states.", "PBEsol": "Converged in the same way at its own lattice constant (-0.6%), with a cutoff of 420 eV. Its points began at r²SCAN+rVV10's, and it had no search of its own for other sites or paths.", "RPBE": "Converged in the same way at its own lattice constant (+3.3%), with a cutoff of 420 eV. Its points began at r²SCAN+rVV10's, and it had no search of its own for other sites or paths.", "search": "The learned potential PET-MAD-S v1.6.0, corrected to this case's 25 r²SCAN+rVV10 points, proposed the structures. From 18 unlike places it found 5 sites and traced 4 paths between sites, and 3 exchanges with one surface atom, of which DFT followed the lowest if it came within about 0.6 eV of the hops. Every energy here is DFT's, but which sites a saddle joins, and the stability of each point in other directions, rest on that corrected potential.", "left_out": "The energies have no zero-point or thermal part, and no spin–orbit coupling. The cell is neutral, and the surface has no defects but those named."}, "known_errors": ["Against 5 measured barriers along steps, r²SCAN+rVV10's median error is 35% (0.27 eV), and against 10 measured Ehrlich–Schwoebel barriers it is 0.15 eV (120% of their mean size), with 0.68 eV the worst. PBEsol's are 39% and 136%, and RPBE's 30% and 98%. Always guessing the median measured value would err by 18% and 0.05 eV (44%), so both miss our marks. It was noticed afterwards that one measured descent probably counts from a trap at the step's brink. Counted so, r²SCAN+rVV10's median error falls to 0.10 eV (85%), which still misses. Real steps have kinks, at which descent can be easier. On flat faces, mostly of metals, r²SCAN+rVV10's barriers have a median error of 26% against 87 measurements, which misses our mark of 20%.", "Against 26 measured adsorption energies of metal atoms, nearly all on metals, r²SCAN+rVV10's median error is 26% (0.53 eV; always guessing the measured median gives 15%), and it binds too strongly in 21. That misses our mark of 10%.", "A harder search from other starts, begun on another potential, was made for 7 random cases of this sort (1 slower one had not ended, and may do worse). It changed none of 27 barriers by over 0.03 eV, and 1 more had a value in only one of the searches. Rearranged structures are only met by chance, and it met one over 0.1 eV below the usual search's lowest in none of those cases.", "In 4 random cases at steps, one more layer with a finer k-mesh and more vacuum changed barriers by a mean of 0.02 eV (4% of their mean size) and at most 0.05 eV, and adsorption energies by a mean of 0.01 eV (1% or less of their mean size) and at most 0.01 eV. It changed one case's Ehrlich–Schwoebel barriers by more, from +0.09 to -0.06 eV by a hop, and from -0.07 to -0.16 by exchange. Wider terraces weren't tried. "], "meanings": "An adsorption energy is from the clean slab and the free atom, and is negative where the atom binds. The terrace's hop runs along the step, between the first and second rows behind the edge's own. A barrier for descending counts from the lowest site at the brink, or from the terrace's if the brink has none. An Ehrlich–Schwoebel barrier is the descent's saddle less that of the terrace's hop. In an exchange the adatom takes the place of an atom of the edge, and pushes it out to the step's foot. Exchange on the terrace and along the foot isn't covered, though on some (100) faces it is the terrace's easier move.", "energies_eV": {"barrier for hopping on the terrace": {"r²SCAN+rVV10": 0.057, "PBEsol": 0.068, "RPBE": 0.056}, "barrier for hopping along the step's foot": {"r²SCAN+rVV10": 0.322, "PBEsol": 0.341, "RPBE": 0.242}, "barrier for descending by a hop": {"r²SCAN+rVV10": 0.391, "PBEsol": 0.382, "RPBE": 0.249}, "Ehrlich–Schwoebel barrier, by a hop": {"r²SCAN+rVV10": 0.339, "PBEsol": 0.307, "RPBE": 0.169}, "barrier for descending by exchange": {"r²SCAN+rVV10": 0.172, "PBEsol": 0.226, "RPBE": 0.187}, "Ehrlich–Schwoebel barrier, by exchange": {"r²SCAN+rVV10": 0.119, "PBEsol": 0.151, "RPBE": 0.107}, "energy at the step's foot, from the terrace": {"r²SCAN+rVV10": -0.558, "PBEsol": -0.548, "RPBE": -0.32}, "adsorption energy at the step's foot": {"r²SCAN+rVV10": -2.973, "PBEsol": -2.88, "RPBE": -1.894}}, "agreement_between_methods": ["The barrier for hopping along the step's foot spans 0.099 eV among these 3 methods, or 33% of their mean size.", "The adsorption energy at the step's foot spans 1.079 eV among these 3 methods, or 42% of their mean size.", "Of descent by a hop and descent by exchange, descent by exchange is lower in r²SCAN+rVV10, PBEsol and RPBE.", "They agree on the sign of each energy that more than one of them gives."], "rates_per_second": {"about": "At 25, 100, 250 and 400 °C, for crossing one copy of that saddle from the site that its barrier counts from, by transition-state theory with no tunnelling or recrossing. Every method takes r²SCAN+rVV10's prefactors, which treat the adatom alone, on a held slab, as a quantum harmonic oscillator. The prefactors haven't been checked against measurements, and an error of 0.1 eV in a barrier changes a rate 49-fold at 25 °C and 5.6-fold at 400 °C.", "hopping on the terrace": {"prefactor": "1.3e12, 1.3e12, 1.3e12, 1.3e12 (from vibrations of 1.8, 1.8 and 3.8 THz at the site, and 2.4 and 3.8 THz across the saddle)", "note": "The barrier is under 3 kT from 25 °C in r²SCAN+rVV10, PBEsol and RPBE. The motion is then no longer by separate hops, and the rate is only a scale.", "r²SCAN+rVV10": "1.5e11, 2.3e11, 3.8e11, 5.0e11", "PBEsol": "9.5e10, 1.6e11, 3.0e11, 4.1e11", "RPBE": "1.5e11, 2.3e11, 3.9e11, 5.1e11", "fastest_over_slowest": "1.6, 1.5, 1.3, 1.2"}, "hopping along the step's foot": {"prefactor": "1.6e12, 1.6e12, 1.6e12, 1.6e12 (from vibrations of 1.9, 2.9 and 3.4 THz at the site, and 3.1 and 3.8 THz across the saddle)", "r²SCAN+rVV10": "5.7e6, 7.1e7, 1.2e9, 6.1e9", "PBEsol": "2.7e6, 3.9e7, 8.2e8, 4.4e9", "RPBE": "1.3e8, 8.5e8, 7.4e9, 2.4e10", "fastest_over_slowest": "47, 22, 9, 5.5"}, "descending by a hop": {"prefactor": "1.4e12, 1.4e12, 1.4e12, 1.4e12 (from vibrations of 1.7, 1.8 and 3.8 THz at the site, and 2.3 and 3.7 THz across the saddle)", "r²SCAN+rVV10": "3.4e5, 7.3e6, 2.4e8, 1.6e9", "PBEsol": "4.9e5, 9.6e6, 2.9e8, 1.9e9", "RPBE": "8.6e7, 6.0e8, 5.6e9, 1.9e10", "fastest_over_slowest": "2.5e2, 83, 23, 12"}, "descending by exchange": {"prefactor": "1.3e12, 1.3e12, 1.3e12, 1.3e12 (assumed to be that for hopping on the terrace, so these rates may be tenfold off or more)", "note": "The barrier is under 3 kT from 400 °C in r²SCAN+rVV10. The motion is then no longer by separate hops, and the rate is only a scale.", "r²SCAN+rVV10": "1.7e9, 6.3e9, 2.9e10, 6.9e10", "PBEsol": "2.0e8, 1.2e9, 8.9e9, 2.7e10", "RPBE": "9.2e8, 4.0e9, 2.1e10, 5.3e10", "fastest_over_slowest": "8.2, 5.4, 3.3, 2.5"}}, "sites_and_saddles_in_r²SCAN+rVV10": {"terrace site": {"nearest_neighbours_A": "3 Ag at 2.71", "distance_beyond_the_edge's_row_A": -3.24, "height_over_the_edge's_row_A": 2.19, "most_displaced_atom_of_the_slab": "Ag, by 0.04 Å", "adatom's_Bader_charge_e": 0.01, "adatom's_Hirshfeld_moment_muB": 0.0, "change_in_the_work_function_eV": -0.15, "atoms_around_the_adatom_A": "Ag 0.00 0.00 0.00; Ag -1.48 1.17 -1.95; Ag 1.48 1.17 -1.95; Ag 0.00 -1.31 -2.38; Ag 0.00 3.56 -1.57; Ag 2.88 -1.28 -2.35; Ag -2.88 -1.28 -2.35"}, "saddle on the terrace": {"energy_over_the_terrace_site_eV": 0.057, "nearest_neighbours_A": "2 Ag at 2.65, 1 Ag at 3.13, 1 Ag at 3.14", "distance_beyond_the_edge's_row_A": -3.67, "height_over_the_edge's_row_A": 2.18, "most_displaced_atom_of_the_slab": "Ag, by 0.14 Å", "adatom's_Bader_charge_e": 0.01, "adatom's_Hirshfeld_moment_muB": 0.0, "change_in_the_work_function_eV": -0.15, "adatom's_rough_share_of_the_motion_along_the_path": 0.96, "atoms_around_the_adatom_A": "Ag 0.00 0.00 0.00; Ag -0.75 1.66 -1.92; Ag 0.78 -0.91 -2.36; Ag -2.09 -0.84 -2.17; Ag 2.12 1.52 -1.75; Ag -0.69 -3.31 -2.70; Ag 0.74 4.01 -1.50; Ag -3.60 1.59 -1.84"}, "site at the brink": {"energy_over_the_terrace_site_eV": 0.004, "nearest_neighbours_A": "1 Ag at 2.71, 2 Ag at 2.72", "distance_beyond_the_edge's_row_A": -1.56, "height_over_the_edge's_row_A": 2.17, "most_displaced_atom_of_the_slab": "Ag, by 0.05 Å", "adatom's_Bader_charge_e": 0.0, "adatom's_Hirshfeld_moment_muB": 0.0, "change_in_the_work_function_eV": -0.15, "atoms_around_the_adatom_A": "Ag 0.00 0.00 0.00; Ag 0.00 1.96 -1.87; Ag -1.47 -0.53 -2.22; Ag 1.47 -0.53 -2.22; Ag 2.87 1.90 -1.84; Ag -2.87 1.90 -1.85; Ag 0.00 -2.94 -2.62"}, "saddle of the descent by a hop": {"energy_over_the_terrace_site_eV": 0.396, "nearest_neighbours_A": "2 Ag at 2.65", "distance_beyond_the_edge's_row_A": 1.17, "height_over_the_edge's_row_A": 1.88, "most_displaced_atom_of_the_slab": "Ag, by 0.03 Å", "adatom's_Bader_charge_e": -0.02, "adatom's_Hirshfeld_moment_muB": 0.0, "change_in_the_work_function_eV": -0.09, "adatom's_rough_share_of_the_motion_along_the_path": 0.98, "atoms_around_the_adatom_A": "Ag 0.00 0.00 0.00; Ag 1.47 -0.82 -2.05; Ag -1.47 -0.82 -2.05; Ag 0.00 -3.24 -2.39; Ag 0.00 0.55 -4.07; Ag 4.33 -0.83 -2.06; Ag -4.33 -0.83 -2.06"}, "saddle of the descent by exchange": {"energy_over_the_terrace_site_eV": 0.176, "nearest_neighbours_A": "1 Ag at 2.64, 1 Ag at 2.69, 1 Ag at 2.76", "distance_beyond_the_edge's_row_A": -0.93, "height_over_the_edge's_row_A": 1.79, "most_displaced_atom_of_the_slab": "Ag, by 0.92 Å, with its neighbours 1 Ag at 2.64, 1 Ag at 2.69, 1 Ag at 2.71, 1 Ag at 2.88, 1 Ag at 2.90 Å", "adatom's_Bader_charge_e": -0.03, "adatom's_Hirshfeld_moment_muB": 0.0, "change_in_the_work_function_eV": -0.07, "adatom's_rough_share_of_the_motion_along_the_path": 0.32, "atoms_around_the_adatom_A": "Ag 0.00 0.00 0.00; Ag -0.21 2.14 -1.54; Ag 1.30 -1.28 -1.98; Ag -1.59 -1.21 -1.91; Ag 2.53 1.19 -1.55; Ag -2.95 1.23 -1.58; Ag -0.17 0.15 -4.05"}, "site at the step's foot": {"energy_over_the_terrace_site_eV": -0.558, "nearest_neighbours_A": "1 Ag at 2.72, 2 Ag at 2.80, 1 Ag at 2.82, 1 Ag at 2.83", "distance_beyond_the_edge's_row_A": 2.47, "height_over_the_edge's_row_A": -0.06, "most_displaced_atom_of_the_slab": "Ag, by 0.11 Å", "adatom's_Bader_charge_e": -0.01, "adatom's_Hirshfeld_moment_muB": 0.0, "change_in_the_work_function_eV": -0.02, "atoms_around_the_adatom_A": "Ag 0.00 0.00 0.00; Ag -0.01 -1.11 -2.48; Ag 1.45 1.37 -1.96; Ag -1.46 1.37 -1.96; Ag 1.43 -2.41 -0.34; Ag -1.44 -2.41 -0.34; Ag 2.88 -1.06 -2.39; Ag -2.89 -1.06 -2.39; Ag -0.01 3.79 -1.55"}, "saddle along the step's foot": {"energy_over_the_terrace_site_eV": -0.236, "nearest_neighbours_A": "1 Ag at 2.63, 1 Ag at 2.65, 2 Ag at 2.93", "distance_beyond_the_edge's_row_A": 2.45, "height_over_the_edge's_row_A": -0.02, "most_displaced_atom_of_the_slab": "Ag, by 0.23 Å", "adatom's_Bader_charge_e": 0.01, "adatom's_Hirshfeld_moment_muB": 0.0, "change_in_the_work_function_eV": -0.03, "adatom's_rough_share_of_the_motion_along_the_path": 0.94, "atoms_around_the_adatom_A": "Ag 0.00 0.00 0.00; Ag 0.00 1.51 -2.16; Ag 0.00 -2.63 -0.32; Ag 1.42 -1.03 -2.35; Ag -1.42 -1.03 -2.35; Ag 2.87 1.38 -1.98; Ag -2.87 1.38 -1.98; Ag 2.86 -2.42 -0.37; Ag -2.86 -2.42 -0.37"}}, "clean_surface": {"work_function_eV": {"r²SCAN+rVV10": 4.37, "PBEsol": 4.46, "RPBE": 4.12}}, "free_atom": {"moment_muB": {"r²SCAN+rVV10": 1.0, "PBEsol": 1.0, "RPBE": 1.0}}, "run_times": ["r²SCAN+rVV10 relaxation of a bulk metal in the DFT code (1 atoms): 8 s on 8 vCPUs (AMD EPYC).", "r²SCAN+rVV10 relaxation of a clean slab (96 atoms): 615 s on 16 vCPUs (AMD EPYC).", "search for sites and paths on the learned potential PET-MAD-S v1.6.0 (97 atoms): 181 s on 8 vCPUs (Intel Xeon).", "r²SCAN+rVV10 single points that steer the search in the DFT code, 4 runs (97 atoms): 54 to 228 s each on 16 vCPUs (AMD EPYC).", "search for sites and paths on the learned potential PET-MAD-S v1.6.0, corrected to the DFT points so far, 6 runs (97 atoms): 150 to 455 s each on 8 vCPUs (AMD EPYC, Intel Xeon).", "r²SCAN+rVV10 points that settle a minimum, and its search for lower states, in the DFT code, 4 runs (97 atoms): 502 to 556 s each on 16 vCPUs (AMD EPYC).", "r²SCAN+rVV10 points that settle a saddle, and its search for lower states, in the DFT code, 4 runs (97 atoms): 585 to 645 s each on 16 vCPUs (AMD EPYC).", "r²SCAN+rVV10 single point of a clean slab, with the search for lower states, in the DFT code (96 atoms): 610 s on 16 vCPUs (AMD EPYC).", "r²SCAN+rVV10 states of a free atom in the DFT code (1 atoms): 28 s on 8 vCPUs (AMD EPYC).", "r²SCAN+rVV10 single points for the adatom's vibrations in the DFT code, 6 runs (97 atoms): 270 to 315 s each on 16 vCPUs (AMD EPYC).", "PBEsol relaxation of a bulk metal in the DFT code (1 atoms): 8 s on 8 vCPUs (AMD EPYC).", "PBEsol relaxation of a clean slab, 2 runs (96 atoms): 49 to 337 s each on 16 vCPUs (AMD EPYC).", "PBEsol single point of a clean slab, with the search for lower states, in the DFT code (96 atoms): 371 s on 16 vCPUs (AMD EPYC).", "PBEsol states of a free atom in the DFT code (1 atoms): 9 s on 8 vCPUs (AMD EPYC).", "PBEsol points that settle a minimum, and its search for lower states, in the DFT code, 3 runs (97 atoms): 284 to 386 s each on 16 vCPUs (AMD EPYC).", "PBEsol points that settle a saddle, and its search for lower states, in the DFT code, 4 runs (97 atoms): 310 to 369 s each on 16 vCPUs (AMD EPYC).", "RPBE relaxation of a bulk metal in the DFT code (1 atoms): 8 s on 8 vCPUs (AMD EPYC).", "RPBE relaxation of a clean slab, 2 runs (96 atoms): 40 to 499 s each on 16 vCPUs (AMD EPYC).", "RPBE single point of a clean slab, with the search for lower states, in the DFT code (96 atoms): 484 s on 16 vCPUs (AMD EPYC).", "RPBE states of a free atom in the DFT code (1 atoms): 10 s on 8 vCPUs (AMD EPYC).", "RPBE points that settle a minimum, and its search for lower states, in the DFT code, 3 runs (97 atoms): 287 to 353 s each on 16 vCPUs (AMD EPYC).", "RPBE points that settle a saddle, and its search for lower states, in the DFT code, 4 runs (97 atoms): 328 to 392 s each on 16 vCPUs (AMD EPYC)."]}